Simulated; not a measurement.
{"formula": "PtAuSb", "space_group": "C2/m", "property": "optical response and colour of a metal", "method": {"name": "r²SCAN", "program": "dft", "known_error": "In our tests on 21 metals, its reflectance near 633 nm missed the measured one by 4 percentage points in the median, but by 19 to 28 in copper, TiN and AuAl₂, and in an earlier test by 38 in VN."}, "notes": ["The spectrum is that of independent particles, without local fields or spin–orbit coupling. The free electrons' damping isn't calculated, but taken as 0.1 eV. The transitions between bands are smeared by 0.1 eV, and their lifetimes, which would smooth peaks and dips, are left out.", "A reflectance is a flat surface's at normal incidence, and the colour is that of its mirror reflection in daylight. They and ε are means over polarisations. The film is free-standing and has that mean ε, and the sunlight is AM1.5G. The sphere is far smaller than the wavelength, and a value for a range is a mean over photon energy.", "r²SCAN puts the filled d bands of Au too high, so any transitions from them begin too low, in a true metal by some tenths of an eV.", "The lowest plasmon is taken as the first energy at which ε₁ rises through zero with an ε₂ under 2, or under 5 if that zero is sharp."], "values": {"unscreened_plasma_energy_of_free_electrons_eV": 5.97, "least_unscreened_plasma_energy_over_polarisations_eV": 5.31, "polarisation_of_plasmon_and_onset": "in the direction in which the crystal conducts best", "lowest_plasmon_eV": null, "interband_onset_eV": null, "reflectance_percent": {"450 nm": 60, "550 nm": 66, "633 nm": 68, "650 nm": 68}, "permittivity_at_633_nm": {"ε1": -13, "ε2": 23}, "interband_ε2": {"0.5 eV": 89, "0.75 eV": 67, "1 eV": 52, "1.25 eV": 38, "1.5 eV": 28, "2 eV": 22, "3 eV": 12, "5 eV": 6.9}, "plasmonic_quality_−ε1/ε2_at_633_nm": 0.55, "colour_CIELAB": {"L*": 85, "a*": 0, "b*": 5, "C*": 5}, "sunlight_absorbed_by_an_opaque_piece_percent": 30, "daylight_through_a_10_nm_film_percent": 21, "width_of_hyperbolic_range_eV": 0.0, "absorption_of_a_small_sphere_in_water_um2_per_um3": {"400 to 700 nm": 15, "700 to 1350 nm": 3.4}, "mean_interband_ε2_from_800_to_2500_nm": 53}, "structure": {"cell": {"a": 12.039, "b": 3.81, "c": 5.449, "beta": 109.5}, "sites": [["Pt", "4i", 0.1399, 0, 0.1721], ["Au", "4i", 0.4775, 0, 0.2375], ["Sb", "4i", 0.1931, 0, 0.6967]], "relaxed_in": "r²SCAN", "starting_structure": "a calculated one from the Alexandria database"}, "ground_state": {"method": "r²SCAN", "program": "dft", "energy_above_hull_meV_per_atom": 112, "magnetic_order": "none"}, "notes_on_the_results": {"notes": ["The free electrons' plasma energy is 5.97 eV (6.6 along b, 5.9 at 33° from a and 5.3 at 52° from c). The plasmon is given for light polarised in the direction in which the crystal conducts best. That polarisation's ε₁ first rises through zero at 10.16 eV, but with an ε₂ of 2.2 that is too damped to count as a plasmon. With such a loss a zero counts only if its width is under a fifth of its energy, and this one's width is 4.97 eV. That polarisation has no plasmon up to 24 eV.", "For light polarised in the direction in which the crystal conducts best, the ε₂ of the transitions between bands is already over 1 at 0.3 eV, the lowest energy that is looked at, so no onset is given.", "At 633 nm, depending on the polarisation, the reflectance runs from 63 to 73%, a contrast of 10 points.", "The absorption of a small sphere of it in water has no strong, clear peak between 0.5 and 5 eV, but rises to 78 μm² per μm³ by 5 eV. The sphere's plasmon needs ε₁ near −3.5 and a small ε₂."]}, "run_times": {"this_property": ["r²SCAN single point with independent-particle optics (6 atoms, 512 k-points, 256-point k-mesh for the optics, 99 bands, k·p interpolation between the k-points): 2.5 min on 4 vCPUs (Intel Xeon)."]}}